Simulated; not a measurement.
{"formula": "CsSrPuCl6", "space_group": "P-31c", "property": "orbital make-up of the electronic states", "method": {"name": "r²SCAN+U (U = 1 eV on Pu), with Löwdin's projections of the states", "program": "dft", "known_error": "We haven't tested it with a U on an f shell, and without a U another choice of orbitals often changes a share by 10 to 60% of itself, and typically moves a centre by 0.1 eV, or by 0.3 for an early metal's d and 0.7 for a metal's p."}, "notes": ["The DFT code projects the states on free atoms' orbitals, made orthogonal by Löwdin's method, and our own script averages over energy, so counts and shares are approximate.", "A shell's centre is the mean energy of the middle 80% of its filled states, over all its element's atoms, and its marks are the means around their 10% and 90% points. Its count includes its share of the bonds, so a formally empty shell has one too.", "Energies are from the valence-band top, and states are counted down to −12 eV, or −17 for Cs 5p, Pu 6d and Cl 3p. A shell may have gaps between its marks, so its centre is a mean and needn't be a level. Weight in a distant band can pull a mark far out, and the centre too.", "The U lowers the filled states of the shell that it acts on and raises the empty ones, so these figures depend on its size.", "In reality the 5f states of Pu are much changed by spin–orbit coupling and by correlation, which are left out, so their figures are only a rough guide.", "The shares of the highest filled and the lowest empty state are means over any states that are degenerate with them. Those within 0.3 eV can differ, since a flatter band nearby can outweigh that state.", "The rest of the states lies in shells that aren't named, such as most elements' outer s, or in no orbital, as between the atoms. Most metals' empty p shells aren't projected on, so their neighbours' counts and shares take in part of that weight.", "The empty d shell of Sr is projected on for the shares, and not for the counts.", "The empty d shell of Cs isn't projected on, so the other atoms' shares take in part of that weight.", "The d shells of Sr and Pu are wide enough to take in part of the neighbours' states, so their weight in the filled states can be too high.", "These states are calculated without spin–orbit coupling, which would split Cs 5p.", "The remaining notes are on the crystal's structure and ground state.", "With spin–orbit coupling a gap in r²SCAN+U is usually too narrow, so it needn't be nearer the real one than the gap without.", "r²SCAN+U can choose the wrong magnetic order, or give one to a crystal that really has none."], "caution": "The crystal's structure or ground state is in some doubt; see the notes after the results.", "structure": {"cell": {"a": 7.485, "c": 14.653}, "sites": [["Cs", "2b", 0, 0, 0], ["Sr", "2c", "1/3", "2/3", 0.25], ["Pu", "2d", "2/3", "1/3", 0.25], ["Cl", "12i", 0.0155, 0.3827, 0.6444]], "relaxed_in": "r²SCAN+U (U = 1 eV on Pu)", "starting_structure": "a calculated one from the Alexandria database"}, "values": {"filled_shells": {"Cs 5p": {"electrons_per_atom": 6.0, "centre_eV": -7.42, "lower_mark_eV": -7.4, "upper_mark_eV": -7.4}, "Pu 6d": {"electrons_per_atom": 1.8, "centre_eV": null, "lower_mark_eV": null, "upper_mark_eV": -2.7}, "Pu 5f": {"electrons_per_atom": 5.2, "centre_eV": -0.55, "lower_mark_eV": -2.3, "upper_mark_eV": 0.0}, "Cl 3p": {"electrons_per_atom": 5.6, "centre_eV": -2.65, "lower_mark_eV": -3.4, "upper_mark_eV": -2.1}}, "shares_within_0.3_eV_of_the_valence_band_top_percent": {"Pu 5f": 92, "Cl 3p": 7, "the rest": 1}, "shares_within_0.3_eV_of_the_conduction_band_bottom_percent": {"Pu 5f": 93, "Cl 3p": 6, "the rest": 1}, "shares_of_the_highest_filled_state_percent": {"Pu 5f": 99, "Cl 3p": 1}, "shares_of_the_lowest_empty_state_percent": {"Pu 5f": 93, "Cl 3p": 4, "Sr 4d": 1, "the rest": 1}, "other_spins_edge_below_the_valence_band_top_eV": 1.99, "other_spins_edge_above_the_conduction_band_bottom_eV": 1.68, "top_and_bottom_have_opposite_spins": false}, "ground_state": {"method": "r²SCAN+U", "program": "dft", "energy_above_hull_meV_per_atom": 27, "magnetic_order": "ferromagnetic", "kind_of_order_is_decided_in_this_method": false}, "notes_on_the_results": {"notes": ["Part of Pu 6d lies far down, among the s bands, which pull its lower mark down to −14.8 eV, and can pull its centre too, which comes out at −5.74 eV, so neither is given as a value.", "The highest energy at which Cs 5p holds most of the states is −7.40 eV, and the next band begins 3.60 eV above that.", "The remaining notes are on the crystal's structure and ground state.", "The ground state's moments on plutonium are the spins alone, without the orbital moments that spin–orbit coupling brings. The real moments on plutonium, and their order, may be quite different, or they may vanish.", "The magnetic order is undecided, since the lowest states are too close to rank with confidence. The spins lie 7.5 Å or more apart and hardly couple, so they would be paramagnetic at all but the lowest temperatures.", "An order of the f orbitals strains the crystal by up to 0.3% and shifts atoms by up to 0.04 Å, which is averaged out in the structure that is given.", "The electrons with a U may settle in several states, and this is the lowest that a search found in this cell."]}, "run_times": {"this_property": ["r²SCAN+U single point with density of states, 2 runs (18 atoms, 48 k-points, 324-point k-mesh for the density of states, spin-polarised): 1.7 to 3.9 min each on 16 vCPUs.", "Of these, the runs added for the analysis of the shells (methods run: r²SCAN+U) used 63 vCPU-minutes.", "Of these, the runs added for the analysis of the band edges (methods run: r²SCAN+U) used 27 vCPU-minutes.", "A calculation may also rest on runs that weren't added for it."]}}